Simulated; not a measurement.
{"formula": "Ag2AlTeSe4", "space_group": "P1", "property": "optical response and colour of a metal", "method": {"name": "r²SCAN+rVV10", "program": "dft", "known_error": "In our tests on 21 metals, its reflectance near 633 nm missed the measured one by 4 percentage points in the median, but by 19 to 28 in copper, TiN and AuAl₂, and in an earlier test by 38 in VN."}, "notes": ["The spectrum is that of independent particles, without local fields or spin–orbit coupling. The free electrons' damping isn't calculated, but taken as 0.1 eV. The transitions between bands are smeared by 0.1 eV, and their lifetimes, which would smooth peaks and dips, are left out.", "A reflectance is a flat surface's at normal incidence, and the colour is that of its mirror reflection in daylight. They and ε are means over polarisations. The film is free-standing and has that mean ε, and the sunlight is AM1.5G. The sphere is far smaller than the wavelength, and a value for a range is a mean over photon energy.", "r²SCAN+rVV10 puts the filled d bands of Ag too high, so any transitions from them begin too low, in a true metal by some tenths of an eV.", "The lowest plasmon is taken as the first energy at which ε₁ rises through zero with an ε₂ under 2, or under 5 if that zero is sharp. The strongest peak of energy loss can lie far higher. Over 8 eV ε₁ often grazes zero, so the plasmon can be many eV wide, and another zero could have counted. Its energy hasn't been tested against measurement."], "values": {"unscreened_plasma_energy_of_free_electrons_eV": 1.77, "least_unscreened_plasma_energy_over_polarisations_eV": 1.09, "polarisation_of_plasmon_and_onset": "in the direction in which the crystal conducts best", "lowest_plasmon_eV": 16.15, "interband_onset_eV": 0.34, "reflectance_percent": {"450 nm": 35, "550 nm": 35, "633 nm": 31, "650 nm": 31}, "permittivity_at_633_nm": {"ε1": 11, "ε2": 5.3}, "interband_ε2": {"0.5 eV": 4.5, "0.75 eV": 12, "1 eV": 7.1, "1.25 eV": 3.2, "1.5 eV": 3.1, "2 eV": 5.4, "3 eV": 10, "5 eV": 6.2}, "colour_CIELAB": {"L*": 65, "a*": -4, "b*": -1, "C*": 4}, "sunlight_absorbed_by_an_opaque_piece_percent": 67, "daylight_through_a_10_nm_film_percent": 39, "width_of_hyperbolic_range_eV": 0.11, "absorption_of_a_small_sphere_in_water_um2_per_um3": {"400 to 700 nm": 10, "700 to 1350 nm": 5.8}, "mean_interband_ε2_from_800_to_2500_nm": 6.5}, "structure": {"cell": {"a": 5.637, "b": 6.299, "c": 6.71, "alpha": 109.04, "beta": 109.44, "gamma": 96.75}, "sites": [["Ag", "1a", 0, 0, 0], ["Ag", "1a", 0.0694, 0.7767, 0.5779], ["Al", "1a", 0.6817, 0.2647, 0.5646], ["Te", "1a", 0.6445, 0.4948, 0.1126], ["Se", "1a", 0.0442, 0.5731, 0.8471], ["Se", "1a", 0.3567, 0.3911, 0.3174], ["Se", "1a", 0.5439, 0.0694, 0.7773], ["Se", "1a", 0.8409, -0.0081, 0.3387]], "relaxed_in": "r²SCAN+rVV10", "starting_structure": "a calculated one from the Alexandria database"}, "ground_state": {"method": "r²SCAN+rVV10", "program": "dft", "energy_above_hull_meV_per_atom": 118, "magnetic_order": "none"}, "notes_on_the_results": {"notes": ["The free electrons' plasma energy is 1.77 eV (2.2 at 25° from a, 1.9 at 49° from b and 1.1 at 15° from c). The plasmon is given for light polarised in the direction in which the crystal conducts best. That polarisation's ε₁ first rises through zero at 0.50 eV, but with an ε₂ of 7.3 that is too damped to count as a plasmon. The lowest zero that is sharp, or has little loss, is the plasmon at 16.15 eV.", "Up to 8 eV, the mean ε₂ of the transitions between bands has local peaks of 12 at 0.8 eV, 12 at 2.5 eV and 7.3 at 6.1 eV. For light polarised in the direction in which the crystal conducts best, the ε₂ of the transitions between bands first reaches 1 at 0.34 eV. A clear window, in which it stays under 1 just above the plasmon, is looked for only where the plasmon lies under 5 eV.", "At 633 nm, by axis, ε is 3.3 + 3.9i at 53° from a, 13 + 6.7i at 34° from c and 17 + 5.2i at 38° from b. Depending on the polarisation, the reflectance runs from 20 to 39%, a contrast of 19 points.", "Between 0.5 and 5 eV, a small sphere of it in water absorbs with its most prominent peak at 1.24 eV, where its cross-section for each volume is 8.4 μm² per μm³ and ε is −0.76 + 4.8i for the polarisation that absorbs most. By 5 eV that cross-section has risen further, to 42. The sphere's plasmon needs ε₁ near −3.5 and a small ε₂.", "From 0.31 eV to 0.42 eV the crystal is hyperbolic: ε₁ is negative for one polarisation and positive for another, and in both larger in size than ε₂. The loss matters least at 0.34 eV, where ε is −21 + 12i at 28° from a and 7.9 + 4.5i at 6° from c. Its lower end is set by the positive ε₁, and just beyond it ε is 5.0 + 5.2i at 8° from c. Its upper end is set by the negative ε₁, and just beyond it ε is −6.9 + 7.6i at 31° from a."]}, "run_times": {"this_property": ["r²SCAN+rVV10 single point with independent-particle optics (8 atoms, 336 k-points, 118 bands, k·p interpolation between the k-points): 61 s on 16 vCPUs (AMD EPYC)."]}}